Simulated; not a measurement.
{"formula": "AuF3", "space_group": "P6_122", "property": "infrared spectrum", "method": {"name": "r²SCAN+rVV10, from the harmonic vibrations at Γ and the Born charges, with the response to a field in r²SCAN", "program": "dft", "known_error": "In our tests of r²SCAN on 200 measured infrared and Raman lines of 41 crystals, half of the frequencies were within 1.6% and nine in ten within 7%, soft ones worst, but no intensity was compared with a measurement."}, "notes": ["By symmetry, the optical modes are 5A1 + 12E2, seen in Raman spectra alone; 6A2, seen in infrared spectra alone; 11E1, seen in both Raman and infrared spectra; and 6B1 + 6B2, seen in neither.", "Only a few kinds of bond are examined in naming a mode's motion, so it may also stretch others.", "The lines are at their harmonic, transverse frequencies, and a negative one is imaginary. Stability away from Γ wasn't calculated. Intensities are areas, averaged over directions and for a mole of the formula as it's written. A relative one has the largest as 100, and is null where symmetry forbids the line. Brackets give the direction of the field that is absorbed. Only the main shares of the kinetic energy are given.", "The values leave out spin–orbit coupling.", "The remaining notes are on the crystal's structure and ground state.", "In our tests on compounds of Rh, Ir, Pd, Pt or Au with oxygen or a halogen, the gap in r²SCAN+rVV10 was typically 30 to 50% narrower than HSE06's, which may itself be too wide.", "With spin–orbit coupling a gap in r²SCAN+rVV10 is usually too narrow, so it needn't be nearer the real one than the gap without."], "caution": "Some of these results are doubtful; see the notes after them.", "structure": {"cell": {"a": 4.981, "c": 16.574}, "sites": [["Au", "6b", 0.235, 0.47, 0.25], ["F", "6a", 0.1426, 0, 0], ["F", "12c", 0.2214, 0.5414, 0.6623]], "relaxed_in": "r²SCAN+rVV10", "starting_structure": "a calculated one from the Materials Project"}, "values": {"infrared_active_lines": 17, "strongest_line_cm-1": 602, "its_intensity_km_per_mol": 225, "total_intensity_km_per_mol": 550, "highest_polar_longitudinal_frequency_cm-1": 643, "lines": [{"frequency_cm-1": -7, "symmetry": "A2 (∥ c)", "relative_intensity": 0, "raman_active": false, "kinetic_energy": "Au 61%, F 39%"}, {"frequency_cm-1": 32, "symmetry": "E2", "relative_intensity": null, "raman_active": true, "kinetic_energy": "Au 71%, F 29%"}, {"frequency_cm-1": 34, "symmetry": "A1", "relative_intensity": null, "raman_active": true, "kinetic_energy": "Au 70%, F 30%"}, {"frequency_cm-1": 38, "symmetry": "E1 (⊥ c)", "relative_intensity": 0, "raman_active": true, "kinetic_energy": "F 60%, Au 40%"}, {"frequency_cm-1": 48, "symmetry": "B1", "relative_intensity": null, "raman_active": false, "kinetic_energy": "F 61%, Au 39%"}, {"frequency_cm-1": 52, "symmetry": "B2", "relative_intensity": null, "raman_active": false, "kinetic_energy": "Au 51%, F 49%"}, {"frequency_cm-1": 53, "symmetry": "E2", "relative_intensity": null, "raman_active": true, "kinetic_energy": "F 82%, Au 18%"}, {"frequency_cm-1": 67, "symmetry": "E1 (⊥ c)", "relative_intensity": 0, "raman_active": true, "kinetic_energy": "Au 72%, F 28%"}, {"frequency_cm-1": 82, "symmetry": "A2 (∥ c)", "relative_intensity": 0, "raman_active": false, "kinetic_energy": "F 90%"}, {"frequency_cm-1": 96, "symmetry": "E2", "relative_intensity": null, "raman_active": true, "kinetic_energy": "Au 78%, F 22%"}, {"frequency_cm-1": 108, "symmetry": "E1 (⊥ c)", "relative_intensity": 0, "raman_active": true, "kinetic_energy": "F 75%, Au 25%"}, {"frequency_cm-1": 110, "symmetry": "B1", "relative_intensity": null, "raman_active": false, "kinetic_energy": "Au 80%, F 20%"}, {"frequency_cm-1": 123, "symmetry": "B2", "relative_intensity": null, "raman_active": false, "kinetic_energy": "F 73%, Au 27%"}, {"frequency_cm-1": 131, "symmetry": "E2", "relative_intensity": null, "raman_active": true, "kinetic_energy": "F 54%, Au 46%"}, {"frequency_cm-1": 162, "symmetry": "A2 (∥ c)", "relative_intensity": 0, "raman_active": false, "kinetic_energy": "F 77%, Au 23%"}, {"frequency_cm-1": 165, "symmetry": "E2", "relative_intensity": null, "raman_active": true, "kinetic_energy": "F 81%, Au 19%"}, {"frequency_cm-1": 166, "symmetry": "E1 (⊥ c)", "relative_intensity": 4, "raman_active": true, "kinetic_energy": "F 69%, Au 31%"}, {"frequency_cm-1": 176, "symmetry": "B1", "relative_intensity": null, "raman_active": false, "kinetic_energy": "F 65%, Au 35%"}, {"frequency_cm-1": 182, "symmetry": "A1", "relative_intensity": null, "raman_active": true, "kinetic_energy": "F 91%"}, {"frequency_cm-1": 184, "symmetry": "E1 (⊥ c)", "relative_intensity": 2, "raman_active": true, "kinetic_energy": "F 93%"}, {"frequency_cm-1": 212, "symmetry": "E2", "relative_intensity": null, "raman_active": true, "kinetic_energy": "F 84%, Au 16%"}, {"frequency_cm-1": 225, "symmetry": "B2", "relative_intensity": null, "raman_active": false, "kinetic_energy": "F 100%"}, {"frequency_cm-1": 229, "symmetry": "E2", "relative_intensity": null, "raman_active": true, "kinetic_energy": "F 84%, Au 16%"}, {"frequency_cm-1": 231, "symmetry": "E1 (⊥ c)", "relative_intensity": 3, "raman_active": true, "kinetic_energy": "F 93%"}, {"frequency_cm-1": 233, "symmetry": "B2", "relative_intensity": null, "raman_active": false, "kinetic_energy": "F 91%"}, {"frequency_cm-1": 234, "symmetry": "B1", "relative_intensity": null, "raman_active": false, "kinetic_energy": "F 69%, Au 31%"}, {"frequency_cm-1": 236, "symmetry": "A1", "relative_intensity": null, "raman_active": true, "kinetic_energy": "F 99%"}, {"frequency_cm-1": 241, "symmetry": "A2 (∥ c)", "relative_intensity": 2, "raman_active": false, "kinetic_energy": "F 87%"}, {"frequency_cm-1": 241, "symmetry": "E2", "relative_intensity": null, "raman_active": true, "kinetic_energy": "F 94%"}, {"frequency_cm-1": 246, "symmetry": "E1 (⊥ c)", "relative_intensity": 1, "raman_active": true, "kinetic_energy": "F 92%"}, {"frequency_cm-1": 419, "symmetry": "B1", "relative_intensity": null, "raman_active": false, "kinetic_energy": "F 97%", "motion": "stretches Au–F"}, {"frequency_cm-1": 428, "symmetry": "E2", "relative_intensity": null, "raman_active": true, "kinetic_energy": "F 95%", "motion": "stretches Au–F"}, {"frequency_cm-1": 444, "symmetry": "E1 (⊥ c)", "relative_intensity": 6, "raman_active": true, "kinetic_energy": "F 93%", "motion": "stretches Au–F"}, {"frequency_cm-1": 451, "symmetry": "A1", "relative_intensity": null, "raman_active": true, "kinetic_energy": "F 92%", "motion": "stretches Au–F"}, {"frequency_cm-1": 505, "symmetry": "A2 (∥ c)", "relative_intensity": 40, "raman_active": false, "kinetic_energy": "F 97%", "motion": "stretches Au–F"}, {"frequency_cm-1": 516, "symmetry": "E1 (⊥ c)", "relative_intensity": 27, "raman_active": true, "kinetic_energy": "F 98%", "motion": "stretches Au–F"}, {"frequency_cm-1": 517, "symmetry": "E2", "relative_intensity": null, "raman_active": true, "kinetic_energy": "F 96%", "motion": "stretches Au–F"}, {"frequency_cm-1": 519, "symmetry": "B2", "relative_intensity": null, "raman_active": false, "kinetic_energy": "F 96%", "motion": "stretches Au–F"}, {"frequency_cm-1": 602, "symmetry": "A2 (∥ c)", "relative_intensity": 100, "raman_active": false, "kinetic_energy": "F 88%", "motion": "stretches Au–F"}, {"frequency_cm-1": 608, "symmetry": "E2", "relative_intensity": null, "raman_active": true, "kinetic_energy": "F 89%", "motion": "stretches Au–F"}, {"frequency_cm-1": 608, "symmetry": "B1", "relative_intensity": null, "raman_active": false, "kinetic_energy": "F 88%", "motion": "stretches Au–F"}, {"frequency_cm-1": 610, "symmetry": "E1 (⊥ c)", "relative_intensity": 52, "raman_active": true, "kinetic_energy": "F 89%", "motion": "stretches Au–F"}, {"frequency_cm-1": 612, "symmetry": "A1", "relative_intensity": null, "raman_active": true, "kinetic_energy": "F 89%", "motion": "stretches Au–F"}, {"frequency_cm-1": 617, "symmetry": "B2", "relative_intensity": null, "raman_active": false, "kinetic_energy": "F 91%", "motion": "stretches Au–F"}, {"frequency_cm-1": 623, "symmetry": "E2", "relative_intensity": null, "raman_active": true, "kinetic_energy": "F 89%", "motion": "stretches Au–F"}, {"frequency_cm-1": 637, "symmetry": "E1 (⊥ c)", "relative_intensity": 6, "raman_active": true, "kinetic_energy": "F 87%", "motion": "stretches Au–F"}]}, "ground_state": {"method": "r²SCAN+rVV10", "program": "dft", "energy_above_hull_meV_per_atom": 0, "magnetic_order": "none"}, "notes_on_the_results": {"notes": ["The Born charges, as means over directions and each element's atoms, are 2.33 for Au and −0.78 for F. A line's dipole needn't follow from the mean Born charges, since their principal values run from 1.21 to 3.40 for Au and from −2.07 to −0.21 for F.", "The lowest vibration at Γ, at 7i cm⁻¹, is too near zero to tell whether the crystal would distort."]}, "run_times": {"this_property": ["r²SCAN+rVV10 finite-difference Γ-point phonons with their ground state (24 atoms, 72 k-points): 2.4 min on 16 vCPUs (AMD EPYC).", "r²SCAN DFPT permittivity and Born charges with their ground state (24 atoms, 72 k-points, further k-points of its own for the field's response): 30 s on 16 vCPUs (AMD EPYC).", "Together these used 46 vCPU-minutes."]}}